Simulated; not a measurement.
{"formula": "LaPd6Sn4", "space_group": "P-6m2", "property": "plasma frequency and Fermi velocity", "method": {"name": "r²SCAN", "program": "The DFT code and BoltzTraP2 26.3.1", "known_error": "In our tests on 28 metals, its plasma frequencies missed the measured ones by 13% in the median and were mostly too high, most of all in the magnets Fe and FeSn, at 1.7 and 2.6 times the measured."}, "notes": ["BoltzTraP2 interpolated the bands from 528 irreducible k-points. The sums over the Fermi surface are at 300 K, without spin–orbit coupling. The plasma frequency is Drude's, unscreened. All electrons are taken to have one mean free path λ, which isn't calculated. Correlations that make electrons heavier are left out."], "values": {"plasma_frequency_eV": 3.54, "rms_fermi_velocity_1e5_m_per_s": 4.37, "resistivity_times_mean_free_path_1e-16_ohm_m2": 18.9, "lowest_plasma_frequency_eV": 3.29, "highest_plasma_frequency_eV": 3.98, "resistivity_times_mean_free_path_along_best_axis_1e-16_ohm_m2": 14.3, "resistivity_times_mean_free_path_along_worst_axis_1e-16_ohm_m2": 22.6}, "structure": {"cell": {"a": 7.632, "c": 4.26}, "sites": [["La", "1a", 0, 0, 0], ["Pd", "3j", 0.5375, 0.4625, 0], ["Pd", "3k", 0.2038, 0.7962, 0.5], ["Sn", "1c", "1/3", "2/3", 0], ["Sn", "3k", 0.8058, 0.1942, 0.5]], "relaxed_in": "r²SCAN", "starting_structure": "a calculated one from the Alexandria database"}, "ground_state": {"method": "r²SCAN", "program": "dft", "energy_above_hull_meV_per_atom": 15, "magnetic_order": "none"}, "notes_on_the_results": {"notes": ["The plasma frequency is 3.29 eV in the ab plane and 3.98 along c, with a root mean square of 3.54. On their own k-mesh, these sums have 0.49 states per eV and atom at the Fermi level.", "The resistivity times λ is 22.6 × 10⁻¹⁶ Ω m² in the ab plane and 14.3 along c, with a harmonic mean of 18.9."]}, "run_times": {"this_property": ["r²SCAN single point with band energies (11 atoms, 225 k-points, bands at 42 k-points): 24 s on 4 vCPUs (AMD EPYC).", "r²SCAN single point with band energies, 6 runs (11 atoms, 225 k-points): from 20 s (bands at 108 k-points) to 49 s (bands at 320 k-points) on 16 vCPUs (AMD EPYC), summing to 3.4 min.", "BoltzTraP2, band interpolation and Boltzmann transport, 4 runs (11 atoms, 7 bands): from 4 s (108 irreducible k-points) to 6 s (528 irreducible k-points) on 4 vCPUs (Intel Xeon), summing to 20 s.", "Together these used 58 vCPU-minutes."]}}